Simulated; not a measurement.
{"material": "amorphous SiO₂/largely crystalline HfO₂ with an oxide layer of 50% Gd and 50% Yb", "family": "dipole layers between amorphous silica and largely crystalline hafnia", "design": {"dopant": "Gd", "codopant": "Yb", "share": 50}, "added_cations_1e14_per_cm2": {"Gd": 3.63, "Yb": 3.63}, "method": "Learned potentials made this structure. NEP89 quenched the two films, and PET-MAD relaxed them, and then, with every mass set to 25 u, melted the middle of the stack at 5000 K, held it at 3200 K for 4.5 ps, cooled it to 1400 K in 9 ps and then to 100 K, and relaxed it. r²SCAN in VASP at 420 eV (PAW, Γ point, dipole correction) then relaxed it for up to 12 steps, towards 0.12 eV/Å. Atoms tagged 0 stayed where the potentials put them, and those tagged 2 moved as one body. A threshold shift is the vacuum step of a blank, which is the same stack with a layer of HfO₂, less this stack's. The learned potential is poor for open 4f shells, so it melted Y in place of Gd, and only the DFT relaxation tells the two apart. There Gd is trivalent, with its 4f electrons held in the core, so their levels are left out of the gap. The learned potential is poor for open 4f shells, so it melted Lu in place of Yb, and only the DFT relaxation tells the two apart. There Yb is trivalent, with its 4f electrons held in the core, so their levels are left out of the gap. Our DFT code has no PAW file of Eu, Gd or Yb with 4f in the core, so VASP calculated these cells. The undoped ones are our DFT code's.", "check_against_measurements": "This method missed its check: for six elements, differences between mean shifts were 0.32 V off, where 0.25 was allowed and predicting no change gives 0.44. That supports a large change's direction, and not its size. The other quantities are unchecked. Measured with Gd alone, in other stacks: about −0.35 V from a cap of unknown dose, though +0.11 V without the gate's silicon overlayer (Caraveo-Frescas et al., Applied Physics Letters, 2012). No measured shift was compared for Yb.", "limits": "There is no silicon channel, gate metal or fixed charge, and the layer was put at the interface by hand. The potentials have no explicit long-range electrostatics. PET-MAD's energies favour large dipoles more than r²SCAN's do, so it probably exaggerates differences between layers. The slab's free faces can set its gap. The melt's height is fixed by an assumed volume for each oxide, which the added thickness mostly repeats.", "note": "This is one small glass. Its step scatters from glass to glass by 0.6 to 1.2 V, depending on the layer, so only the mean of many is a prediction. A state's shares are of its weight inside VASP's PAW spheres, and another division would give other shares.", "zero_of_the_shifts": "The blank only adds HfO₂ to HfO₂, which should shift nothing, yet its vacuum step lies 0.26 ± 0.05 V from that of the stack with no layer, for an unknown cause. So the zero of these shifts is unsure by about that much, and those from the blank were mostly more negative than the measured ones.", "threshold_shift_of_all_cells_V": {"mean": -0.424, "standard_error": 0.083, "cells": 128, "mean_from_the_stack_with_no_layer": -0.159}, "r2SCAN": {"vacuum_step_hafnia_less_silica_eV": -1.458, "slab_gap_eV": 4.211, "highest_filled_state_shares": {"Si": 0.01, "O": 0.93, "Hf": 0.01, "Gd": 0.02, "Yb": 0.04}, "lowest_empty_state_shares": {"Si": 0.0, "O": 0.15, "Hf": 0.83, "Gd": 0.01, "Yb": 0.01}, "threshold_shift_V": -0.086, "largest_force_left_eV_per_angstrom": 0.206, "dopants": {"Gd": {"effective_coordination_number": 4.81, "oxygen_bond_angstrom": 2.256, "share_of_its_oxygens_on_Si": 0.24, "share_of_its_oxygens_on_Hf": 0.67}, "Yb": {"effective_coordination_number": 4.85, "oxygen_bond_angstrom": 2.162, "share_of_its_oxygens_on_Si": 0.33, "share_of_its_oxygens_on_Hf": 0.61}}, "Si_O_Si_bridges": 44, "oxygens_on_one_Si": 8, "O_O_bonds": 0}, "structure_from_the_learned_potentials": {"cell_angstrom": [10.5, 10.5, 29.0], "elements": "Si O Si Si Si O O O O Si O O Si O O O O O Si O O Si O O Si Si O Si O Si O O O O Si O O Si O Si O O O Si Si O Si Si Si O Si O O O Si O O O O O O O O Si O O O O O Si O O Hf O Hf O O O O O O Hf O O O Hf Hf O Hf O O Hf Hf Hf O O Hf O Hf O O Hf Hf Hf O Hf O O O Hf O O Hf Hf Hf O O O O O O Hf O O Hf O O O O O O O O O O Hf O O Hf Hf O O O O O Gd O O Gd O O O Gd Gd Yb O O O O Yb O Yb Yb O", "tags": "00001001110001000001110011011001110110111000011011000011100110111100100022121212221221212222211121112112212222112212212112211122222111111211111111111111111111111111", "positions_angstrom": [[8.664, 9.329, 6.114], [10.185, 8.838, 6.053], [7.684, 6.596, 5.967], [7.259, 2.282, 8.393], [9.008, 8.42, 11.017], [2.057, 10.131, 6.035], [5.978, 1.662, 7.599], [2.776, 5.726, 11.506], [6.065, 9.496, 12.332], [2.761, 2.382, 8.964], [9.453, 3.037, 5.12], [3.985, 9.291, 7.51], [4.941, 5.082, 6.14], [10.18, 0.047, 9.184], [10.035, 4.465, 7.369], [1.264, 8.725, 8.099], [8.048, 9.364, 7.634], [1.68, 3.224, 8.166], [7.469, 8.053, 8.434], [3.667, 10.461, 12.234], [3.662, 7.371, 9.569], [2.087, 10.09, 11.958], [6.226, 5.941, 5.624], [8.746, 0.332, 5.504], [5.234, 4.331, 9.042], [5.533, 8.161, 13.05], [8.416, 2.32, 7.278], [9.2, 0.762, 10.281], [4.152, 3.156, 9.169], [5.539, 1.998, 6.053], [4.389, 0.881, 5.783], [1.324, 6.166, 13.682], [10.47, 8.14, 10.314], [7.869, 1.358, 9.595], [3.386, 0.126, 6.824], [2.132, 2.158, 10.428], [0.448, 5.001, 9.763], [2.026, 5.938, 5.988], [8.898, 10.017, 11.338], [5.121, 10.46, 11.376], [6.735, 3.682, 9.031], [6.88, 1.986, 5.131], [7.811, 8.13, 5.366], [4.512, 8.522, 8.811], [0.859, 4.606, 8.283], [9.987, 1.973, 11.013], [0.986, 2.339, 11.561], [1.22, 8.806, 6.477], [4.043, 6.39, 10.835], [5.124, 5.248, 10.366], [9.922, 4.499, 5.74], [8.8, 5.603, 5.345], [1.813, 5.718, 7.588], [5.887, 7.891, 8.293], [8.004, 6.292, 13.136], [1.051, 3.735, 12.361], [5.672, 1.443, 11.44], [4.932, 5.23, 7.744], [3.539, 5.602, 5.522], [1.928, 9.914, 10.352], [1.392, 1.015, 12.513], [0.9, 5.006, 5.224], [4.876, 9.688, 9.957], [0.732, 9.336, 9.455], [7.84, 8.048, 9.982], [4.594, 8.402, 14.346], [4.967, 3.49, 5.829], [1.839, 7.519, 5.734], [8.995, 7.272, 12.17], [8.409, 1.913, 5.706], [7.998, 6.759, 7.582], [3.024, 1.074, 8.068], [6.261, 5.226, 22.354], [7.372, 3.476, 22.063], [10.374, 6.773, 19.751], [10.094, 10.474, 21.866], [5.709, 0.958, 19.501], [7.703, 1.727, 23.877], [6.535, 3.606, 17.496], [4.894, 1.724, 23.829], [10.093, 3.469, 21.862], [3.596, 10.474, 23.453], [3.18, 5.742, 19.335], [2.124, 10.473, 22.061], [7.374, 10.479, 22.064], [1.991, 8.778, 18.479], [1.009, 1.724, 22.343], [5.256, 6.322, 17.892], [1.011, 8.724, 22.345], [2.452, 8.725, 23.875], [2.452, 1.726, 23.869], [8.849, 3.474, 23.451], [1.011, 5.222, 22.344], [9.789, 9.934, 16.751], [5.9, 8.859, 16.92], [0.909, 10.22, 17.692], [6.262, 8.728, 22.352], [3.648, 10.453, 18.055], [7.03, 5.351, 18.277], [4.014, 3.433, 13.245], [4.845, 10.477, 21.87], [4.724, 6.967, 19.797], [2.709, 5.791, 17.253], [8.848, 10.476, 23.452], [7.705, 5.225, 23.88], [7.772, 2.49, 16.139], [10.146, 1.725, 23.822], [4.895, 5.225, 23.828], [2.123, 6.974, 22.062], [6.258, 1.727, 22.353], [7.048, 2.688, 14.396], [0.972, 5.217, 16.369], [3.597, 6.973, 23.454], [3.594, 3.474, 23.453], [9.505, 6.054, 16.212], [10.092, 6.973, 21.862], [4.895, 8.724, 23.825], [3.414, 8.65, 19.913], [2.452, 5.224, 23.874], [9.024, 5.908, 14.313], [3.046, 1.904, 20.031], [8.851, 6.974, 23.453], [7.705, 8.73, 23.879], [1.082, 6.993, 18.15], [2.247, 3.708, 19.601], [6.223, 5.518, 20.144], [4.844, 6.974, 21.869], [10.147, 5.222, 23.819], [4.844, 3.474, 21.87], [2.124, 3.476, 22.057], [10.147, 8.719, 23.821], [8.935, 6.096, 18.546], [0.869, 5.184, 20.29], [0.751, 8.572, 20.142], [8.598, 9.458, 18.195], [3.964, 0.176, 20.038], [0.76, 2.97, 18.704], [7.373, 6.978, 22.069], [2.53, 4.597, 13.956], [6.699, 9.876, 18.396], [10.178, 8.152, 15.823], [6.057, 8.664, 20.0], [3.153, 3.776, 17.733], [7.475, 6.25, 16.475], [3.02, 7.9, 16.8], [1.687, 8.101, 14.662], [3.645, 5.608, 15.404], [4.826, 7.24, 11.959], [5.547, 6.974, 15.829], [1.864, 3.013, 14.959], [4.425, 1.415, 15.705], [2.353, 10.168, 14.952], [6.099, 3.265, 12.582], [4.796, 2.19, 17.662], [0.704, 5.888, 11.605], [7.347, 5.074, 12.385], [6.821, 0.983, 17.106], [6.793, 7.306, 13.725], [1.512, 8.786, 12.638], [3.083, 1.528, 14.105], [9.122, 4.017, 16.509], [4.132, 9.862, 16.066], [0.523, 3.023, 16.664], [9.523, 1.344, 16.122]]}, "structure_after_r2SCAN": {"cell_angstrom": [10.5, 10.5, 29.0], "elements": "Si O Si Si Si O O O O Si O O Si O O O O O Si O O Si O O Si Si O Si O Si O O O O Si O O Si O Si O O O Si Si O Si Si Si O Si O O O Si O O O O O O O O Si O O O O O Si O O Hf O Hf O O O O O O Hf O O O Hf Hf O Hf O O Hf Hf Hf O O Hf O Hf O O Hf Hf Hf O Hf O O O Hf O O Hf Hf Hf O O O O O O Hf O O Hf O O O O O O O O O O Hf O O Hf Hf O O O O O Gd O O Gd O O O Gd Gd Yb O O O O Yb O Yb Yb O", "tags": "00001001110001000001110011011001110110111000011011000011100110111100100022121212221221212222211121112112212222112212212112211122222111111211111111111111111111111111", "positions_angstrom": [[8.664, 9.329, 6.114], [10.185, 8.838, 6.053], [7.684, 6.596, 5.967], [7.259, 2.282, 8.393], [8.987, 8.374, 11.03], [2.057, 10.131, 6.035], [5.978, 1.662, 7.599], [2.75, 5.669, 11.322], [6.049, 9.402, 12.38], [2.759, 2.379, 8.972], [9.453, 3.037, 5.12], [3.985, 9.291, 7.51], [4.941, 5.082, 6.14], [10.164, 0.019, 9.201], [10.035, 4.465, 7.369], [1.264, 8.725, 8.099], [8.048, 9.364, 7.634], [1.68, 3.224, 8.166], [7.469, 8.053, 8.434], [3.63, 10.277, 12.28], [3.669, 7.371, 9.553], [2.035, 9.967, 11.985], [6.226, 5.941, 5.624], [8.746, 0.332, 5.504], [5.239, 4.329, 9.042], [5.528, 8.057, 13.096], [8.416, 2.32, 7.278], [9.184, 0.73, 10.3], [4.152, 3.157, 9.196], [5.539, 1.998, 6.053], [4.389, 0.881, 5.783], [1.468, 6.031, 13.672], [10.426, 8.095, 10.288], [7.866, 1.365, 9.612], [3.386, 0.126, 6.824], [2.125, 2.106, 10.43], [0.426, 4.957, 9.771], [2.026, 5.938, 5.988], [8.876, 9.977, 11.35], [5.088, 10.358, 11.428], [6.742, 3.687, 9.008], [6.88, 1.986, 5.131], [7.811, 8.13, 5.366], [4.512, 8.522, 8.811], [0.859, 4.606, 8.283], [9.995, 1.914, 11.056], [1.004, 2.252, 11.59], [1.22, 8.806, 6.477], [4.051, 6.371, 10.797], [5.174, 5.268, 10.349], [9.922, 4.499, 5.74], [8.8, 5.603, 5.345], [1.813, 5.718, 7.588], [5.887, 7.891, 8.293], [8.032, 6.223, 13.177], [1.078, 3.639, 12.41], [5.598, 1.354, 11.529], [4.932, 5.23, 7.744], [3.539, 5.602, 5.522], [1.907, 9.832, 10.377], [1.41, 0.925, 12.534], [0.9, 5.006, 5.224], [4.876, 9.663, 9.975], [0.704, 9.294, 9.46], [7.819, 8.022, 9.988], [4.611, 8.258, 14.412], [4.967, 3.49, 5.829], [1.839, 7.519, 5.734], [8.966, 7.228, 12.189], [8.409, 1.913, 5.706], [7.998, 6.759, 7.582], [3.024, 1.074, 8.068], [6.208, 4.904, 22.372], [7.319, 3.154, 22.082], [10.311, 6.486, 19.782], [10.041, 10.151, 21.884], [5.594, 0.629, 19.564], [7.65, 1.405, 23.896], [6.52, 3.312, 17.566], [4.841, 1.401, 23.848], [10.04, 3.147, 21.88], [3.543, 10.151, 23.471], [3.125, 5.472, 19.347], [2.071, 10.15, 22.079], [7.321, 10.156, 22.082], [1.928, 8.473, 18.508], [0.956, 1.401, 22.361], [5.243, 6.047, 17.955], [0.958, 8.401, 22.363], [2.399, 8.402, 23.893], [2.398, 1.404, 23.887], [8.795, 3.151, 23.469], [0.958, 4.9, 22.362], [9.631, 9.676, 16.898], [5.816, 8.589, 17.056], [0.799, 9.878, 17.749], [6.208, 8.405, 22.37], [3.478, 10.167, 18.131], [6.984, 5.064, 18.323], [3.966, 3.284, 13.391], [4.792, 10.154, 21.888], [4.675, 6.667, 19.835], [2.635, 5.521, 17.28], [8.795, 10.153, 23.47], [7.652, 4.902, 23.898], [7.733, 2.214, 16.221], [10.093, 1.402, 23.84], [4.842, 4.902, 23.846], [2.07, 6.651, 22.08], [6.205, 1.404, 22.371], [6.983, 2.457, 14.495], [0.958, 4.948, 16.271], [3.544, 6.65, 23.472], [3.541, 3.151, 23.471], [9.446, 5.797, 16.285], [10.038, 6.65, 21.88], [4.842, 8.401, 23.843], [3.375, 8.339, 19.926], [2.398, 4.901, 23.892], [9.074, 5.866, 14.354], [2.949, 1.626, 20.055], [8.798, 6.651, 23.471], [7.652, 8.407, 23.897], [0.992, 6.682, 18.156], [2.118, 3.419, 19.618], [6.173, 5.2, 20.182], [4.79, 6.652, 21.887], [10.093, 4.899, 23.837], [4.79, 3.151, 21.888], [2.07, 3.153, 22.075], [10.094, 8.396, 23.839], [8.886, 5.798, 18.57], [0.808, 4.904, 20.318], [0.723, 8.253, 20.177], [8.536, 9.102, 18.379], [3.835, -0.119, 20.095], [0.625, 2.692, 18.744], [7.32, 6.655, 22.087], [2.434, 4.36, 14.131], [6.649, 9.581, 18.514], [10.03, 7.949, 15.935], [6.025, 8.328, 20.086], [3.0, 3.493, 17.771], [7.435, 5.928, 16.496], [2.939, 7.628, 16.83], [1.496, 7.974, 14.71], [3.644, 5.307, 15.524], [4.778, 7.176, 11.997], [5.506, 6.711, 15.862], [1.802, 2.689, 14.996], [4.407, 1.142, 15.804], [2.36, 9.978, 14.982], [6.075, 3.168, 12.675], [4.723, 1.945, 17.76], [0.744, 5.784, 11.625], [7.39, 4.961, 12.477], [6.851, 0.67, 17.22], [6.8, 7.204, 13.75], [1.374, 8.695, 12.656], [3.127, 1.303, 14.154], [9.089, 3.758, 16.49], [4.069, 9.59, 16.154], [0.472, 2.728, 16.68], [9.48, 1.084, 16.227]]}, "run_times": ["melt and quench of 2 cells with the learned potential PET-MAD, 64 runs (164 atoms): 2,868 to 4,470 s each on 4 vCPUs (AMD EPYC, Intel Xeon).", "r²SCAN relaxation in VASP, 128 runs (164 atoms): 917 to 5,126 s each on 16 vCPUs (AMD EPYC, Intel Xeon).", "HSE06 single point in VASP, 4 runs (164 atoms): 1,371 to 2,022 s each on 16 vCPUs (AMD EPYC, Intel Xeon)."]}